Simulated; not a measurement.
{"formula": "Rh2IrGe4", "space_group": "C2/m", "property": "electric field gradients and quadrupole couplings", "method": {"name": "r²SCAN", "program": "dft", "known_error": "These runs use's own PAW data, which differ from the ground state's."}, "notes": ["The gradients are for atoms at rest. Vzz is the tensor's principal value of largest size. A coupling is the size of eQVzz/h, for the isotope's tabulated quadrupole moment Q (Stone, IAEA, INDC(NDS)-0833, 2021). A site's number counts its element's sites in the structure's order.", "Spin–orbit coupling is left out, which can move the gradients at and beside Ir. In our tests it moved some heavy elements' by next to nothing, and Bi's in Bi₂Se₃ by over half."], "caution": "Some of these results are doubtful; see the notes after them.", "values": {"sites": {"Rh": {"Vzz_1e21_V_per_m2": 5.55, "asymmetry": 0.65}, "Ir": {"Vzz_1e21_V_per_m2": 21.6, "asymmetry": 0.43, "Vzz_axis": "along b", "isotope": "191Ir", "quadrupole_coupling_size_MHz": 427, "highest_NQR_line_MHz": 220}, "Ge1": {"Vzz_1e21_V_per_m2": -15.8, "asymmetry": 0.59, "isotope": "73Ge", "quadrupole_coupling_size_MHz": 74.8, "highest_NQR_line_MHz": 12.1}, "Ge2": {"Vzz_1e21_V_per_m2": 15.9, "asymmetry": 0.92, "isotope": "73Ge", "quadrupole_coupling_size_MHz": 75.4, "highest_NQR_line_MHz": 11.7}}}, "structure": {"cell": {"a": 12.322, "b": 3.447, "c": 6.276, "beta": 114.56}, "sites": [["Rh", "4i", 0.2551, 0, 0.3066], ["Ir", "2a", 0, 0, 0], ["Ge", "4i", 0.1573, 0, 0.8517], ["Ge", "4i", 0.4012, 0, 0.6997]], "relaxed_in": "r²SCAN", "starting_structure": "a calculated one from the Alexandria database"}, "ground_state": {"method": "r²SCAN", "program": "dft", "energy_above_hull_meV_per_atom": 53, "magnetic_order": "none"}, "notes_on_the_results": {"notes": ["By Löwdin's projections in the DFT code, Ir's d orbitals hold 8.07 electrons, and dxy + dx²−y² − (dxz + dyz)/2 − dz² is −0.14, with z along the axis of Vzz. These counts move charge from anions to cations, so they compare only between sites with like neighbours, and to about 0.03 electron. A positive imbalance makes Vzz more positive, but uneven p orbitals, which aren't counted, often outweigh it.", "The gradient at Ir is less sure than the known error says.", "At Rh, Ge1 and Ge2, a coarser mesh of k-points may change the gradient by up to a quarter, or by 0.04 × 10²¹ V/m² where it is small.", "Where the asymmetry is near 1, Vzz's sign and axis say little."]}, "run_times": {"this_property": ["r²SCAN single point with electric field gradients (7 atoms, 3,600 k-points): 37 s on 16 vCPUs (Intel Xeon).", "r²SCAN single point with electric field gradients on a coarser k-mesh as a check (7 atoms, 1,600 k-points): 1.9 min on 4 vCPUs (Intel Xeon).", "r²SCAN single point (7 atoms, 768 k-points): 15 s on 16 vCPUs (AMD EPYC).", "Together these used 21 vCPU-minutes."]}}